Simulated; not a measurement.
{"formula": "C3H7ClN6", "space_group": "C2/m", "property": "refractive index and optical absorption", "method": {"name": "r²SCAN+rVV10 by independent particles, moved to HSE06's gap, without excitons, local fields, phonons or spin–orbit coupling", "program": "dft", "known_error": "In our tests on three crystals of molecules or rare-gas atoms the refractive index was 6 to 9% too high, partly because their relaxed cells are denser than the measured ones."}, "notes": ["Local fields, which are strong in a molecule or a molecular ion, would lower the index most along its bonds, and can halve the birefringence.", "The onsets rest on HSE06's gap, which is too narrow in such crystals, and leave out excitons, which lower a real edge and so take back much of that error, or reverse it. In our two tests, that gap lay 0.3 and 0.4 eV above the measured edge of absorption.", "The remaining notes are on the crystal's structure and ground state.", "In a crystal of molecules, the gap in r²SCAN+rVV10 was typically 35 to 45% narrower than by G₀W₀ in our tests."], "values": {"refractive_index_at_long_wavelengths": 1.75, "electronic_permittivity": 3.07, "refractive_index_at_589_nm": 1.79, "refractive_index_at_589_nm_by_polarisation": {"nearly perpendicular to the ab plane": 1.55, "at 4° from a": 1.86, "along b": 1.93}, "birefringence_at_long_wavelengths": 0.349, "birefringence_at_589_nm": 0.382, "abbe_number": 30, "onset_of_direct_absorption_at_1_per_μm_eV": 5.42, "onset_above_band_gap_eV": 0.1, "onset_of_direct_absorption_at_10_per_μm_eV": 5.61, "direct_absorption_at_589_nm_per_μm": 0, "efficiency_of_an_ideal_solar_cell_0.5_μm_thick_by_direct_absorption_percent": 0.0}, "structure": {"cell": {"a": 12.207, "b": 17.001, "c": 8.387, "beta": 132.18}, "sites": [["C", "8j", 0.0214, 0.193, 0.2282], ["C", "8j", 0.0645, 0.3096, 0.7584], ["C", "8j", 0.1382, 0.3049, 0.263], ["H", "8j", 0.0727, 0.0867, 0.8114], ["H", "8j", 0.0644, 0.406, 0.3036], ["H", "8j", 0.0926, 0.0833, 0.2428], ["H", "8j", 0.1496, 0.4116, 0.7534], ["H", "8j", 0.1956, 0.1856, 0.7366], ["H", "8j", 0.232, 0.3252, 0.763], ["H", "8j", 0.2324, 0.4033, 0.2598], ["N", "8j", 0.0084, 0.1154, 0.207], ["N", "8j", 0.0412, 0.3477, 0.2582], ["N", "8j", 0.0771, 0.2319, 0.7765], ["N", "8j", 0.1308, 0.227, 0.2495], ["N", "8j", 0.1526, 0.352, 0.7537], ["N", "8j", 0.2392, 0.3439, 0.2807], ["Cl", "4i", 0.2612, 0, 0.9224], ["Cl", "4i", 0.3074, 0, 0.4601]], "relaxed_in": "r²SCAN+rVV10", "starting_structure": "a measured one from the Crystallography Open Database"}, "ground_state": {"method": "r²SCAN+rVV10", "program": "dft", "energy_above_hull_meV_per_atom": 16, "magnetic_order": "none"}, "notes_on_the_results": {"notes": ["Every transition is moved up by 0.93 eV, which makes the least direct gap 5.39 eV, as in HSE06. The band gap in HSE06 is 5.33 eV, and without phonons nothing is absorbed between the two.", "The transition across r²SCAN+rVV10's least direct gap, at Γ, is weak: its Kane energy 2|p|²/m is 0.16 eV, as a mean over polarisations. The first transition at that point whose mean Kane energy is 1 eV or more lies 0.45 eV higher.", "Some polarisation reaches 1 per μm at 5.39 eV, and at 5.56 eV all of them do, a spread of 0.17 eV. The first polarisation lies at 10° from a and the last along b, 90° apart.", "Up to 12 eV, the mean ε₂, smoothed by 0.1 eV, has peaks of 5.8 at 6.0 eV and 2.3 at 10.3 eV."]}, "run_times": {"this_property": ["HSE06 single point with band energies (68 atoms, 12 k-points, bands at 3 k-points): 42 s on 16 vCPUs (Intel Xeon).", "r²SCAN+rVV10 single point with independent-particle optics (68 atoms, 36 k-points, 272 bands, k·p interpolation between the k-points): 55 s on 16 vCPUs (Intel Xeon).", "r²SCAN+rVV10 single point with independent-particle optics (68 atoms, 36 k-points, 1 k-point for the optics, 101 empty bands): 43 s on 16 vCPUs (Intel Xeon).", "Together these used 37 vCPU-minutes."]}}